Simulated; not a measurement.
{"formula": "ZnVO3", "space_group": "P-1", "property": "magnetic ground state among collinear orders", "method": {"name": "r²SCAN+U (U = 1 eV on V)", "program": "dft", "known_error": "On oxides and halides with a U in our tests, it told rightly whether a magnet has a net moment or is an antiferromagnet in 158 of 184, missed measured ordered moments by 0.3 μB on average, and gave an order to 10 of 11 that really have none. Its competing phases and elements may have used any of our builds. Put on one zero, their energies agreed within 0.13 meV per atom in nine of ten, but about one magnetic run in fifty ended in another state."}, "notes": ["The moments are spins alone, and a site's is that within a sphere whose radius is about 0.4 of its atom's shortest bond.", "A label such as O2 counts that element's sites, in the structure's order.", "A U can give moments to a compound with one d electron that really has none, as it does the metal SrVO₃, and VO₂, whose ions really pair."], "caution": "Some of these results are doubtful; see the notes after them.", "values": {"magnetic_order": "ferromagnetic", "kind_of_order_is_decided_in_this_method": false, "net_moment_μB_per_formula_unit": 1.0, "magnetisation_T": 0.17, "site_moments_μB": {"V": 0.74, "O2": -0.06}, "list_of_orders": [{"order": "parallel spins", "energy_meV_per_magnetic_atom": 0}, {"order": "spins opposed in none of the V–V pairs at 2.88 Å, all at 4.56 Å and none at 4.63 Å", "energy_meV_per_magnetic_atom": 0.6}, {"order": "spins opposed in none of the V–V pairs at 2.88 Å, none at 4.56 Å and all at 4.63 Å", "energy_meV_per_magnetic_atom": 0.9}, {"order": "spins opposed in none of the V–V pairs at 2.88 Å, all at 4.56 Å and all at 4.63 Å", "energy_meV_per_magnetic_atom": 1.4}, {"order": "spins opposed in all of the V–V pairs at 2.88 Å, none at 4.56 Å and all at 4.63 Å", "energy_meV_per_magnetic_atom": 3.4}]}, "structure": {"cell": {"a": 5.367, "b": 5.481, "c": 5.736, "alpha": 66.36, "beta": 65.74, "gamma": 68.37}, "sites": [["Zn", "2i", 0.0652, 0.4159, 0.2486], ["V", "2i", 0.2453, 0.9093, 0.1002], ["O", "2i", 0.0494, 0.7724, 0.956], ["O", "2i", 0.1964, 0.6537, 0.3959], ["O", "2i", 0.4051, 0.1369, 0.1559]], "relaxed_in": "r²SCAN+U (U = 1 eV on V)", "starting_structure": "a calculated one from the Alexandria database"}, "ground_state": {"method": "r²SCAN+U", "program": "dft", "energy_above_hull_meV_per_atom": 104}, "notes_on_the_results": {"notes": ["By their coarse meshes of k-points, the list's energies can be several meV off.", "Another structure of this formula, one built by analogy with a form of MgVO₃, in space group Cmcm, lies 99 meV per atom below the crystal.", "The magnetic order is undecided, since the lowest states are too close to rank with confidence. One of them has opposed spins and no net moment, and the values are for another.", "No state is clearly lower than this one, of those found from 18 collinear starts. The list's distances and energies, per V, are from rougher runs with fewer k-points, on the structure relaxed from parallel spins. With the two compared states relaxed and with the full k-points, the best other state (spins opposed in all of the pairs at 2.88 Å, none at 4.56 Å and all at 4.63 Å) lies 0.1 meV per V lower. That is so slight that parallel spins are shown by convention. The gap depends on the order: in r²SCAN+U and on the same k-points, another state, with opposed spins and no net moment, has a gap that is 0.26 eV wider. The list leaves out further states, from +2.2 up.", "The electrons with a U may settle in several states, and this is the lowest that a search found in this cell."]}}